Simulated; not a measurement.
{"formula": "KHg(CN)2I", "space_group": "Cmcm", "property": "refractive index and optical absorption", "method": {"name": "r²SCAN with spin–orbit coupling, by independent particles, with the shift that would give HSE06's gap without the coupling, and without excitons, local fields or phonons", "program": "dft", "known_error": "In our tests it missed 15 measured gaps of compounds of Tl, Pb or Bi by 0.4 eV on average, mostly too low, and eight refractive indices were 4% too high."}, "notes": ["Each transition is smeared by 0.1 eV, which limits how well an onset is placed.", "The onsets share the error of HSE06's gap. In our tests on 150 semiconductors to which it gave 1 to 4 eV, HSE06 missed the measured gap by 0.3 eV on average, and was up to about 1 eV too narrow in ionic ones.", "The remaining notes are on the crystal's structure and ground state.", "The gap in r²SCAN+rVV10 is typically 20 to 30% too narrow, by our tests.", "With spin–orbit coupling a gap in r²SCAN+rVV10 is usually too narrow, so it needn't be nearer the real one than the gap without."], "structure": {"cell": {"a": 4.394, "b": 15.98, "c": 9.542}, "sites": [["K", "4c", 0, 0.2373, 0.25], ["Hg", "4a", 0, 0, 0], ["C", "8f", 0, 0.1231, 0.5563], ["N", "8f", 0, 0.1934, 0.5857], ["I", "4c", 0, 0.553, 0.25]], "relaxed_in": "r²SCAN+rVV10", "starting_structure": "a calculated one from the Materials Project"}, "values": {"refractive_index_at_long_wavelengths": 1.9, "electronic_permittivity": 3.62, "refractive_index_at_589_nm": 1.98, "refractive_index_at_589_nm_by_polarisation": {"along a": 1.97, "along b": 1.95, "along c": 2.03}, "birefringence_at_long_wavelengths": 0.044, "birefringence_at_589_nm": 0.073, "abbe_number": 14, "onset_of_direct_absorption_at_1_per_μm_eV": 3.42, "onset_above_band_gap_eV": 0.15, "onset_of_direct_absorption_at_10_per_μm_eV": 3.8, "direct_absorption_at_589_nm_per_μm": 0, "efficiency_of_an_ideal_solar_cell_0.5_μm_thick_by_direct_absorption_percent": 1.5}, "ground_state": {"method": "r²SCAN+rVV10", "program": "dft", "energy_above_hull_meV_per_atom": 368, "magnetic_order": "none"}, "notes_on_the_results": {"notes": ["Every transition is moved up by 0.61 eV, which without the coupling would make the least direct gap 3.68 eV, as in HSE06. The coupling narrows r²SCAN's least direct gap by 0.27 eV, to 2.80 eV, which the shift makes 3.41 eV. It narrows r²SCAN's band gap by 0.28 eV, and the same change turns the 3.55 eV in HSE06 into 3.27 eV.", "Some polarisation reaches 1 per μm at 3.41 eV, and at 3.93 eV all of them do, a spread of 0.52 eV. By axis, it is first reached at 3.41 eV along a, 3.93 eV along b and 3.43 eV along c.", "Up to 10 eV, the mean ε₂, smoothed by 0.1 eV, has peaks of 4.4 at 4.3 eV and 4.7 at 8.9 eV.", "Without the coupling, by the same functional and shift, absorption would reach 1 per μm at 3.73 eV, which is 0.18 eV above its band gap of 3.55 eV; the spread between polarisations would be 0.71 eV; the index at 589 nm would be 1.96; the Abbe number would be 15.9; a film's efficiency would be 0.5%."]}, "run_times": {"this_property": ["r²SCAN single point, 2 runs (14 atoms): 11 s (48 k-points) and 16 s (120 k-points) on 4 vCPUs (AMD EPYC).", "r²SCAN single point with band energies (14 atoms, 48 k-points, bands at 46 k-points): 9 s on 16 vCPUs (AMD EPYC).", "r²SCAN single point with band energies (14 atoms, 48 k-points, bands at 15 k-points): 14 s on 4 vCPUs (AMD EPYC).", "HSE06 single point (14 atoms, 48 k-points): 16 s on 16 vCPUs (AMD EPYC).", "r²SCAN+SOC single point with band energies (14 atoms, 48 k-points, with a search for the band edges over many further k-points): 17 s on 16 vCPUs (AMD EPYC).", "r²SCAN+SOC single point with independent-particle optics (14 atoms, 80 k-points, 2,160-point k-mesh for the optics, 252 bands): 7.8 min on 16 vCPUs (AMD EPYC).", "r²SCAN single point with independent-particle optics (14 atoms, 80 k-points, 2,160-point k-mesh for the optics, 126 bands): 63 s on 16 vCPUs (AMD EPYC).", "r²SCAN single point with independent-particle optics (14 atoms, 60 k-points, 126 bands, k·p interpolation between the k-points): 71 s on 4 vCPUs (Intel Xeon).", "Together these used 2.7 vCPU-hours."]}}